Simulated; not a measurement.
{"formula": "LaGaO3", "space_group": "R-3c", "property": "a calculation that gave no result", "of": {"calculation": "a search for hops in a learned potential", "settings": {"ion": "La", "by": "interstitial"}}, "method": {"name": "a search for hops in a learned potential, for the crystal as relaxed in r²SCAN", "program": "UPET 0.3.1, and the DFT code"}, "notes": ["The remaining notes are on the crystal's structure and ground state.", "The gap in r²SCAN is typically 20 to 30% too narrow, by our tests."], "structure": {"cell": {"a": 5.531, "c": 13.351}, "sites": [["La", "6a", 0, 0, 0.25], ["Ga", "6b", 0, 0, 0], ["O", "18e", 0.4389, 0, 0.25]], "relaxed_in": "r²SCAN", "starting_structure": "a calculated one from the Materials Project"}, "ground_state": {"method": "r²SCAN", "program": "dft", "energy_above_hull_meV_per_atom": 0, "magnetic_order": "none"}, "notes_on_the_results": {"notes": ["No barrier is given for interstitial La in all three directions, since the search in the learned potential failed to reach the saddle of a hop that may decide the barrier, and a second search, in PET-OMat, gave no sound path either. So DFT had no sound path to calculate. The search ran in the learned potential PET-MAD, in a supercell of 80 atoms that repeats every 11.0 Å, with the crystal's lattice held. The interstitial and its saddles were then relaxed again in a cell of 320 atoms (15.6 Å), whose energies are given. The potential has no notion of charge. In PET-MAD the perfect supercell is slightly unstable: relaxed from small random shifts, its atoms end up to 0.36 Å from their sites, and its energy falls by 0.7 meV per atom, or 0.06 eV in all. The hops are those of the distorted supercell, with one of each kind standing for the rest. The interstitial can rest in several forms. Form A is a pair of La atoms 2.61 Å apart that share one La site. Form B, which is 0.27 eV higher, is at (0.11, 0.29, 0.38), with 5 O at 2.17 to 2.50 Å and 2 Ga at 2.61 to 2.87 Å. Energies are counted from the interstitial's lowest form. The interstitial's lowest hops are one from form A to form B, in which 2 atoms move together, by 1.30 and 0.77 Å, with its saddle at 0.49 eV in the smaller cell; one from form A to form B, in which 2 atoms move together, by 1.90 and 1.30 Å, at 0.50 eV (1.02 in the smaller cell); one from form A to form B, in which 2 atoms move together, by 1.30 and 1.03 Å, at 0.53 eV in the smaller cell; one from form A to form A, in which the interstitial only turns in place, 2 atoms moving by 1.88 and 1.79 Å, at 0.59 eV (0.89 in the smaller cell). A saddle that is given only for the smaller cell couldn't be followed into the larger. Of 11 candidate hops, 5 were followed to a saddle, and 1 of those proved to be several hops in a row. As the potential relaxes them, without DFT, the hops that it followed to a saddle cross the crystal in all three directions at 0.53 eV, which fails a check and may be far off. That figure doesn't count as a value. Halfway along, and roughly relaxed by the potential in the smaller cell, 2 hops whose saddles weren't reached lie at 0.20 eV (though its saddle is probably over 0.46) and 0.74 eV. The search broke down there, so that is no result. Every barrier, place, length and energy here, but the perfect crystal's, comes from structures that the learned potential relaxed and DFT didn't. The potential's own figures are also in doubt, since the interstitial's forms shift against each other by 0.19 eV between supercells of 80 and 320 atoms. Fixed settings of the search for hops, unless a run says otherwise: BFGS relaxes the defect's forms to 0.015 eV/Å or for 150 steps, whichever comes first. A band starts with 5 to 9 images between its ends, and has springs of 1 eV/Å² and the improved tangent. FIRE moves it to 0.3 eV/Å or for 25 steps, and then, with its top image climbing and looser limits for the others, to 0.04 eV/Å or for 80 steps. A band that passes a resting place is split there. A top image that hasn't settled is then moved on its own, by BFGS. A hop is given up if its ends relax to other places, if over 0.12 eV/Å is left on its top image, or if an atom jumps over 2.2 Å between images. In a larger cell BFGS relaxes each form and saddle to 0.01 eV/Å or for 110 steps, with a saddle kept from moving along its band. Any band still running 120 minutes into the search is stopped, and so is any relaxation at 180 minutes. Within one search, any second potential only recalculates the energies, with no atom moved, and its figures aren't given here."]}, "run_times": {"this_calculation": ["The learned potential PET-MAD, relaxations and nudged elastic bands for an interstitial's hops (81 atoms, at least 5 paths, minima and saddles relaxed again with 321 atoms): 27 min on 16 vCPUs (AMD EPYC).", "The learned potential PET-OMat, relaxations and nudged elastic bands for an interstitial's hops (81 atoms, at least 1 path, minima and saddles relaxed again with 321 atoms): 20 min on 16 vCPUs (AMD EPYC).", "Together these used 13 vCPU-hours."]}}